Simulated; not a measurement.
{"formula": "DyGa3", "space_group": "P6_3/mmc", "property": "relaxed structure and formation energy", "method": {"name": "r²SCAN", "program": "our DFT code", "known_error": "On compounds of trivalent lanthanides with 4f in the core in our tests, it missed measured volumes by 1.5% and five formation enthalpies by 0.1 eV per atom on average. Its competing phases and elements may have used any of our builds. Put on one zero, their energies agreed within 0.13 meV per atom in nine of ten, but about one magnetic run in fifty ended in another state."}, "notes": ["A learned potential took the relaxation's first steps, and DFT finished it. No distortion of lower symmetry was looked for, except any that an order of spins or orbitals brings, so the crystal may be unstable against one.", "The hull is built from a list of measured and predicted phases of these elements, in the same method. Most of those were relaxed by a learned potential and then loosely by DFT, which in a few left the potential's cell as it was.", "The states at the Fermi level are averaged over about 0.1 eV.", "A label such as Dy1 counts that element's sites, in the structure's order.", "The relaxed crystal is itself among the listed phases, one from the Materials Project.", "Dy is calculated as trivalent, with its 4f electrons held in the core, so their moment and levels are left out. Its PAW file is pslibrary's, regenerated with an added f projector that was set by agreement with VASP.", "Holding 4f in the core leaves false steps in formation energy from one lanthanide to the next. The energy above the hull mostly cancels these steps. A frozen 4f shell overstates the lanthanides' contraction."], "values": {"formation_energy_eV_per_atom": -0.583, "energy_above_hull_meV_per_atom": 6, "band_gap_eV": 0.0, "states_at_fermi_level_per_eV_per_atom": 0.21, "unenhanced_sommerfeld_coefficient_mJ_per_K2_per_mol_of_atoms": 0.5, "density_g_per_cm3": 8.17, "volume_Å3_per_atom": 18.89, "magnetic_order_without_4f_moments": "none", "dimensions_of_bonding": 3, "is_polar": false, "nearest_neighbours_Å": {"Ga–Ga": 2.63, "Dy–Ga": 2.97}, "neighbours": {"Dy1": "12 Ga (6 at 2.97 and 6 at 3.10 Å) [anticuboctahedron]", "Dy2": "12 Ga (3 at 2.97, 3 at 2.98 and 6 at 3.11 Å) [anticuboctahedron]", "Dy3": "12 Ga (3 at 3.02, 3 at 3.05 and 6 at 3.09 Å) [cuboctahedron]", "Ga1": "6 Ga (2 at 2.70 and 4 at 2.83 Å) and 4 Dy (2 at 3.05 and 2 at 3.10 Å)", "Ga2": "6 Ga (2 at 2.63, 2 at 2.79 and 2 at 2.84 Å) and 4 Dy (1 at 2.97, 1 at 3.02 and 2 at 3.11 Å)", "Ga3": "8 Ga at 2.79 to 3.24 Å and 4 Dy (1 at 2.97, 1 at 2.98 and 2 at 3.09 Å) [cuboctahedron]"}, "lowest_mixture_of_other_formulas": [{"formula": "DyGa2", "space_group": "P6/mmm", "share_of_atoms": 0.562, "formation_energy_eV_per_atom": -0.769, "structure_is_from": "the Materials Project"}, {"formula": "DyGa6", "space_group": "P4/nbm", "share_of_atoms": 0.438, "formation_energy_eV_per_atom": -0.347, "structure_is_from": "the Materials Project"}], "energy_above_that_mixture_meV_per_atom": 1}, "measured": ["Measured on DyGa3 (Pm-3m): volume 19.48 Å³/atom (diffraction)."], "structure": {"cell": {"a": 6.185, "c": 22.806}, "sites": [["Dy", "2b", 0, 0, 0.25], ["Dy", "4f", "1/3", "2/3", 0.0418], ["Dy", "4f", "1/3", "2/3", 0.6497], ["Ga", "6h", 0.4788, 0.9576, 0.25], ["Ga", "12k", 0.142, 0.284, 0.5524], ["Ga", "12k", 0.1745, 0.349, 0.1489]], "relaxed_in": "r²SCAN", "before_relaxation": {"source": "a calculated one from the Materials Project", "space_group": "P6_3/mmc", "cell": {"a": 6.188, "c": 22.79}, "sites": [["Dy", "2b", 0, 0, 0.25], ["Dy", "4f", "1/3", "2/3", 0.0419], ["Dy", "4f", "1/3", "2/3", 0.6496], ["Ga", "6h", 0.4785, 0.957, 0.25], ["Ga", "12k", 0.1422, 0.2844, 0.5523], ["Ga", "12k", 0.1742, 0.3484, 0.1488]]}}, "notes_on_the_results": {"notes": ["The formation energy is relative to hcp Dy (taken without spin, though weak 5d moments would lower that metal by about 20 meV per atom in r²SCAN with 4f frozen) and α-Ga.", "The crystal lies 6 meV per atom above another structure of this formula, one from the Materials Project in space group P6_3/mmc too but with its atoms arranged differently. That structure has a formation energy of −0.590 eV per atom and 18.9 Å³ per atom, and is listed with 8 atoms in its primitive cell. On its own mesh of k-points, that structure's gap is zero in r²SCAN.", "No moments survive from a start with parallel spins."]}, "run_times": {"relaxation_and_ground_state": ["The learned potential PET-OMat, first guess at the structure, which DFT may not use (40 atoms): 11 s on 4 vCPUs (AMD EPYC).", "Our DFT code, r²SCAN single point (40 atoms, 16 k-points, spin-polarised): 59 s on 4 vCPUs (Intel Xeon).", "Our DFT code, r²SCAN single point, 3 runs (40 atoms): from 16 s (72 k-points, light settings) to 54 s (192 k-points) on 16 vCPUs (Intel Xeon), summing to 96 s.", "Our DFT code, r²SCAN relaxation, 2 runs (40 atoms): 35 s (72 k-points, 5 steps) and 66 s (192 k-points, 4 steps) on 16 vCPUs (Intel Xeon).", "Our DFT code, r²SCAN single point with band energies (40 atoms, 98 k-points, bands at 56 k-points): 61 s on 16 vCPUs (Intel Xeon).", "Together these used 73 vCPU-minutes."]}}